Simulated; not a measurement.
{"formula": "K2Te", "space_group": "Fm-3m", "property": "relaxed structure and ground state", "method": {"name": "r²SCAN", "program": "ABINIT 10.8.3", "in_general": "The crystal is relaxed with density functional theory in ABINIT, a plane-wave PAW code, using r²SCAN, a meta-GGA functional, with spin. DFT starts from a learned potential's guess (PET-MAD or PET-OMat) where that lies near the starting structure, and from the starting structure too where the guess goes far. A few collinear magnetic orders are tried wherever a moment survives, and the relaxation keeps the starting symmetry unless such an order lowers it. All this is at 0 K, for perfectly ordered crystals, without zero-point energy, spin–orbit coupling, a Hubbard U or long-range dispersion forces. ABINIT's PAW files are the JTH set, which was made with PBE.", "caveats": ["Spin–orbit coupling, which is left out, may narrow this gap. In our tests on 257 tellurides, pooled over methods from PBE and r²SCAN to hybrids and G₀W₀, it took 0.2 eV off the gap in the median, and up to 0.6."]}, "values": {"volume_Å3_per_atom": 45.76, "density_g_per_cm3": 2.49, "formation_energy_eV_per_atom": -1.225, "band_gap_eV": 2.58, "least_direct_gap_eV": 2.63, "magnetic_order": "none"}, "structure": {"cell": {"a": 8.189}, "sites": [["K", "8c", 0.25, 0.25, 0.25], ["Te", "4a", 0, 0, 0]], "relaxed_in": "r²SCAN", "starting_structure": "a measured one from the Crystallography Open Database", "before_relaxation": {"space_group": "Fm-3m", "cell": {"a": 8.152}, "sites": [["K", "8c", 0.25, 0.25, 0.25], ["Te", "4a", 0, 0, 0]]}}, "measured": ["Measured at an unlisted temperature: a = 8.152 Å (Zintl et al., Zeitschrift für Elektrochemie und angewandte physikalische Chemie 40, 588, 1934; COD 1011377). Cells that old were often given in kX units, and so may be 0.2% too short. The relaxed volume is 1.4% larger."], "notes_on_the_results": {"notes": ["Relaxed K₂Te: space group Fm-3m, 3 atoms in the primitive cell, 45.76 Å³ per atom, 2.49 g/cm³", "Neighbours: K has 4 Te at 3.55 Å [KTe₄ tetrahedron]. Te has 8 K at 3.55 Å [TeK₈ cube].", "Formation energy: −1.225 eV per atom, from bcc K (space group Im-3m) and trigonal Te (space group P3_121).", "Magnetism: no moments survive from a start with parallel spins.", "Band gap (r²SCAN): 2.58 eV, indirect, from L to Γ. The least direct gap is 2.63 eV, at Γ. Spin–orbit coupling, which is left out, may narrow this gap. In our tests on 257 tellurides, pooled over methods from PBE and r²SCAN to hybrids and G₀W₀, it took 0.2 eV off the gap in the median, and up to 0.6."]}, "run_times": {"this_calculation": ["ABINIT, r²SCAN single point (3 atoms, 4×4×4 k-mesh, spin-polarised, light settings): 66 s on 16 vCPUs (AMD EPYC).", "The learned potential PET-OMat, finite-difference Hessian to precondition DFT's relaxation, 2 runs (3 atoms): 7 to 9 s each on 4 vCPUs (AMD EPYC).", "ABINIT, r²SCAN relaxation, 2 runs (3 atoms, 3 steps): 3.2 min (4×4×4 k-mesh) and 3.3 min (5×5×5 k-mesh) on 16 vCPUs (AMD EPYC).", "ABINIT, r²SCAN single point with band energies (3 atoms, 4×4×4 k-mesh, bands at 45 k-points): 83 s on 16 vCPUs (AMD EPYC).", "Together these used 2.4 vCPU-hours."]}}